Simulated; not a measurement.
{"formula": "SiCl2", "space_group": "Pnma", "property": "orbital make-up of the electronic states", "method": {"name": "r²SCAN+rVV10, with Löwdin's projections of the states", "program": "our DFT code", "known_error": "In our tests on 61 crystals, our DFT code and VASP agreed within 0.05 eV on a centre and 1 point on a share nine times in ten, but another choice of orbitals often changes a share by 10 to 60% of itself, and typically moves a centre by 0.1 eV, or by 0.3 for an early metal's d and 0.7 for a metal's p."}, "notes": ["Our DFT code projects the states on free atoms' orbitals, made orthogonal by Löwdin's method, and our own script averages over energy, so counts and shares are approximate.", "A shell's centre is the mean energy of the middle 80% of its filled states, over all its element's atoms, and its marks are the means around their 10% and 90% points. Its count includes its share of the bonds, so a formally empty shell has one too.", "Energies are from the valence-band top, and states are counted down to −17 eV. A shell may have gaps between its marks, so its centre is a mean and needn't be a level. Weight in a distant band can pull a mark far out, and the centre too.", "The shares of the highest filled and the lowest empty state are means over any states that are degenerate with them. Those within 0.3 eV can differ, since a flatter band nearby can outweigh that state.", "The rest of the states lies in shells that aren't named, such as most elements' outer s, or in no orbital, as between the atoms.", "The remaining notes are on the crystal's structure and ground state.", "The gap of a halide in r²SCAN+rVV10 is typically 25 to 35% too narrow, by our tests."], "structure": {"cell": {"a": 6.49, "b": 3.954, "c": 12.7}, "sites": [["Si", "4c", 0.0947, 0.25, 0.0126], ["Cl", "4c", 0.202, 0.25, 0.1645], ["Cl", "4c", 0.3327, 0.25, 0.9065]], "relaxed_in": "r²SCAN+rVV10", "starting_structure": "a calculated one from the Materials Project"}, "values": {"filled_shells": {"Si 3p": {"electrons_per_atom": 2.3, "centre_eV": null, "lower_mark_eV": null, "upper_mark_eV": -1.3}, "Cl 3p": {"electrons_per_atom": 5.3, "centre_eV": -3.43, "lower_mark_eV": -5.9, "upper_mark_eV": -2.2}}, "shares_within_0.3_eV_of_the_valence_band_top_percent": {"Si 3p": 54, "Cl 3p": 42, "the rest": 4}, "shares_within_0.3_eV_of_the_conduction_band_bottom_percent": {"Si 3p": 66, "Cl 3p": 7, "the rest": 27}, "shares_of_the_highest_filled_state_percent": {"Si 3p": 55, "Cl 3p": 42, "the rest": 3}, "shares_of_the_lowest_empty_state_percent": {"Si 3p": 70, "Cl 3p": 6, "the rest": 24}}, "ground_state": {"method": "r²SCAN+rVV10", "program": "our DFT code", "energy_above_hull_meV_per_atom": 75, "magnetic_order": "none"}, "notes_on_the_results": {"notes": ["Part of Si 3p lies far down, among the s bands, which pull its lower mark down to −15.7 eV, and can pull its centre too, which comes out at −5.72 eV, so neither is given as a value.", "The remaining notes are on the crystal's structure and ground state.", "The crystal's relaxation began in space group P2_12_12_1 with 12 atoms in the primitive cell, and ended within 0.03 Å of the higher symmetry of space group Pnma."]}, "run_times": {"this_property": ["Our DFT code, r²SCAN+rVV10 single point with density of states (12 atoms, 84 k-points, 630-point k-mesh for the density of states): 25 s on 16 vCPUs (AMD EPYC)."]}}